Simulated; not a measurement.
{"formula": "C7H4Cl4FGaO", "space_group": "P2_1/m", "property": "refractive index and optical absorption", "method": {"name": "r²SCAN+rVV10 by independent particles, moved to HSE06's gap, without excitons, local fields, phonons or spin–orbit coupling", "program": "dft", "known_error": "In our tests on three crystals of molecules or rare-gas atoms the refractive index was 6 to 9% too high, partly because their relaxed cells are denser than the measured ones."}, "notes": ["Local fields, which are strong in a molecule or a molecular ion, would lower the index most along its bonds, and can halve the birefringence, though they hardly changed a carbonate's.", "The onsets rest on HSE06's gap, which is too narrow in such crystals, and leave out excitons, which lower a real edge and so take back much of that error, or reverse it. In our two tests, that gap lay 0.3 and 0.4 eV above the measured edge of absorption.", "The remaining notes are on the crystal's structure and ground state.", "In a crystal of molecules, the gap in r²SCAN+rVV10 was typically 35 to 45% narrower than by G₀W₀ in our tests."], "structure": {"cell": {"a": 8.857, "b": 6.897, "c": 9.212, "beta": 98.03}, "sites": [["Ga", "2e", 0.0321, 0.25, 0.3299], ["H", "2e", 0.1549, 0.25, 0.7782], ["H", "2e", 0.2622, 0.25, 0.043], ["H", "2e", 0.6112, 0.25, 0.6635], ["H", "2e", 0.7152, 0.25, 0.9278], ["C", "2e", 0.2769, 0.25, 0.8114], ["C", "2e", 0.3048, 0.25, 0.5533], ["C", "2e", 0.3354, 0.25, 0.9581], ["C", "2e", 0.3753, 0.25, 0.7038], ["C", "2e", 0.4929, 0.25, 0.9947], ["C", "2e", 0.5343, 0.25, 0.7451], ["C", "2e", 0.5936, 0.25, 0.8919], ["O", "2e", 0.1648, 0.25, 0.5184], ["Cl", "2e", 0.4206, 0.25, 0.4168], ["Cl", "2e", 0.814, 0.25, 0.4062], ["Cl", "4f", 0.0868, 0.5064, 0.2164], ["F", "2e", 0.5516, 0.25, 0.1362]], "relaxed_in": "r²SCAN+rVV10", "starting_structure": "a measured one from the Crystallography Open Database"}, "values": {"refractive_index_at_long_wavelengths": 1.75, "electronic_permittivity": 3.07, "refractive_index_at_589_nm": 1.81, "refractive_index_at_589_nm_by_polarisation": {"along b": 1.59, "at 10° from a": 1.83, "nearly perpendicular to the ab plane": 1.99}, "birefringence_at_long_wavelengths": 0.317, "birefringence_at_589_nm": 0.403, "abbe_number": 16, "onset_of_direct_absorption_at_1_per_μm_eV": 3.78, "onset_above_band_gap_eV": 0.07, "onset_of_direct_absorption_at_10_per_μm_eV": 3.8, "direct_absorption_at_589_nm_per_μm": 0, "efficiency_of_an_ideal_solar_cell_0.5_μm_thick_by_direct_absorption_percent": 0.3}, "ground_state": {"method": "r²SCAN+rVV10", "program": "dft", "energy_above_hull_meV_per_atom": 194, "magnetic_order": "none"}, "notes_on_the_results": {"notes": ["Every transition is moved up by 0.73 eV, which makes the least direct gap 3.78 eV, as in HSE06. The band gap in HSE06 is 3.72 eV, and without phonons nothing is absorbed between the two.", "The transition across r²SCAN+rVV10's least direct gap, at Γ, is allowed: its Kane energy 2|p|²/m is 1.67 eV, as a mean over polarisations.", "Some polarisation reaches 1 per μm at 3.78 eV, and at 4.04 eV all of them do, a spread of 0.26 eV. The first polarisation lies at 25° from c and the last along b, 90° apart.", "Up to 11 eV, the mean ε₂, smoothed by 0.1 eV, has peaks of 3.1 at 4.0 eV, 2.9 at 6.1 eV, 2.4 at 7.3 eV and 3.5 at 9.3 eV."]}, "run_times": {"this_property": ["HSE06 single point (36 atoms, 16 k-points): 19 s on 32 vCPUs (AMD EPYC).", "r²SCAN+rVV10 single point with independent-particle optics (36 atoms, 36 k-points, 18-point k-mesh for the optics, 201 bands, k·p interpolation between the k-points): 32 s on 16 vCPUs (AMD EPYC).", "r²SCAN+rVV10 single point with independent-particle optics (36 atoms, 36 k-points, 1 k-point for the optics, 59 empty bands): 29 s on 16 vCPUs (AMD EPYC).", "Together these used 26 vCPU-minutes."]}}